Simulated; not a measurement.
{"formula": "La4MgIr", "space_group": "F-43m", "property": "vacancy", "of": {"defect": "Mg vacancy", "charge": 0}, "method": {"name": "r²SCAN supercell, relaxed in a fixed cell", "program": "dft", "known_error": "In 25 pure metals the vacancy's energy was 0.3 eV from the measured one on average and up to 1.1 eV off; no alloy or metallic compound was checked, and of magnetic compounds only two oxides, whose O vacancies were 0.3 and 0.9 eV too high."}, "notes": ["It is in a supercell of 48 atoms that repeats every 10.2 Å.", "In the compound the chemical potential of Mg is at most its element's, and wherever it is lower, the vacancy costs less by as much.", "The values leave out spin–orbit coupling."], "structure": {"cell": {"a": 14.417}, "sites": [["La", "16e", 0.0949, 0.0949, 0.0949], ["La", "24f", 0.3098, 0, 0], ["La", "24g", 0.5615, 0.25, 0.25], ["Mg", "16e", 0.3278, 0.3278, 0.3278], ["Ir", "16e", 0.891, 0.891, 0.891]], "relaxed_in": "r²SCAN", "starting_structure": "a calculated one from the Materials Project"}, "values": {"formation_energy_with_its_atom_put_in_its_element_eV": 1.44, "the_same_with_no_atom_moved_eV": 1.47, "element_as": "hcp Mg (space group P6_3/mmc)", "change_of_net_moment_muB": 0.0}, "ground_state": {"method": "r²SCAN", "program": "dft", "energy_above_hull_meV_per_atom": 0, "magnetic_order": "none"}, "notes_on_the_results": {"notes": ["Relaxing moves the nearest atoms: 3 Mg by 0.01 Å outwards on average; 9 La by 0.01 Å outwards on average.", "A learned potential (PET-OMat) gave DFT its first guess, and found no other low minimum by pushing the atoms around this vacancy."]}, "run_times": {"this_property": ["The learned potential PET-OMat, relaxations of a supercell with a vacancy (47 atoms, 1 defect position): 16 s on 16 vCPUs (Intel Xeon).", "r²SCAN relaxation in a fixed cell, 2 runs (16 k-points): 57 s (48 atoms, 4 steps) and 87 s (47 atoms, 6 steps) on 16 vCPUs (AMD EPYC).", "r²SCAN single point, 5 runs: from 27 s (24 atoms, 6×6×6 k-mesh) to 13 min (47 atoms, 16 k-points, spin-polarised) on 16 vCPUs (AMD EPYC), summing to 29 min.", "r²SCAN single point (24 atoms, 32 k-points): 34 s on 4 vCPUs (AMD EPYC).", "Together these used 8.5 vCPU-hours.", "Its runs, timed or not, include those on the perfect crystal, but not any shared ones behind its element's energy."]}}